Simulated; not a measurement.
{"material": "amorphous Hf₂Ta₂O₉ on GaN", "family": "amorphous insulators on GaN and silicon carbide", "design": {"channel": "GaN", "host": "Hf", "guest": "Ta", "share": 0.5, "nitrogen": 0}, "what": "one periodic stack of amorphous Hf₂Ta₂O₉ and GaN(0001), with two interfaces", "formula": "Ga120Hf16Ta16H18N120O81", "method": "Quenched from the melt with the learned potential PET-MAD, and partly relaxed in r²SCAN with the channel's inner planes held. The barriers use this stack's line-up, HSE06 edges for the channel, and dielectric-dependent PBE0 edges for the vibrating glass. The channel is two mirrored halves, whose backs are capped with hydrogen and face each other across a gap.", "check_against_measurements": {"summary": "Barriers for holes were compared with 18 photoemission values from three groups, mostly of simple oxides on GaN. A change of insulator within one group's values was 0.63 eV off, against 1.03 eV for predicting no change, but among the metal oxides alone it was hardly better than predicting no change. Barriers for electrons failed the same check (1.6 eV off, no better than no change), and oxynitrides, the interface's own dipole and the other properties are unchecked.", "properties": {"barrier for holes": {"bar": "missed, with an error in a change of 0.63 eV, where 0.5 was allowed and predicting no change gives 1.03", "least_change_taken_as_resolved": "0.65 eV"}}, "failed": {"barrier for electrons": "an error in a change of 1.63 eV, against a bar of 0.50 and 1.60 for predicting no change"}}, "known_limit": "Against 12 measured cases on GaN and SiC, ten of this method's conduction edges were within about 0.8 eV, as often high as low. MgO's was about 3 eV too low, and that of an oxide of Al and Ti 1.5 eV too high. So a change in the barrier for electrons between insulators was no better than predicting none.", "caveats": ["By our own rule, a cell is partly crystallised if its cations' strongest Bragg peak is over half a perfect crystal's. Glassy ones have 0.15 to 0.4 of it, and some lie between.", "The hybrid's gaps of these glasses can miss those of real films by about 2 eV either way. Silica's is 9.9 eV against a measured 8.9 (Afanas'ev and Stesmans, 2000), and MgO's barriers on GaN are 2.3 eV for holes and 0.1 for electrons, against a measured 1.2 and 2.8 (Supardan and colleagues, 2019)."], "against_photoemission": "This very pair wasn't compared. In the check's HfO₂ on GaN, the barrier for holes is 0.31 eV above the median of 2 series of measurements (whose values span 1.3 eV). In the check's Ta₂O₅ on GaN, the insulator's conduction edge over the channel's valence edge is 0.78 eV above one group's measured value, and the barrier for holes is 0.44 eV above one group's measured value. This design may miss by another amount.", "quench_ps": 14.1, "partly_crystallised": false, "strongest_bragg_peak_of_the_cations": 0.27, "barriers_ev": {"electrons": 1.091, "holes": 1.631}, "r2scan_gap_at_one_k_point_ev": 2.427, "largest_force_left_ev_angstrom": 0.046, "structure_from_learned_potential": {"lattice_angstrom": [[9.567, 5.524, 0.0], [-9.567, 5.524, 0.0], [0.0, 0.0, 46.678]], "sites_fractional": [["Ga", 0.0028, 0.504, 0.6015], ["Ga", 0.1648, 0.8302, 0.6025], ["Ga", 0.0027, 0.9989, 0.599], ["Ga", 0.1687, 0.3322, 0.5985], ["Ga", 0.3348, 0.6651, 0.6011], ["Ga", 0.337, 0.1657, 0.6027], ["Ga", 0.5, 0.4951, 0.5994], ["Ga", 0.6661, 0.8292, 0.5975], ["Ga", 0.4991, 0.9959, 0.6036], ["Ga", 0.6677, 0.3338, 0.6022], ["Ga", 0.8328, 0.6664, 0.5997], ["Ga", 0.8265, 0.1597, 0.6005], ["N", 0.1697, 0.6683, 0.5871], ["N", 0.3332, 0.9966, 0.589], ["N", 0.1702, 0.1658, 0.5871], ["N", 0.3351, 0.498, 0.5865], ["N", 0.4992, 0.8314, 0.5869], ["N", 0.501, 0.3306, 0.5866], ["N", 0.6653, 0.6621, 0.5858], ["N", 0.8345, 0.9977, 0.5863], ["N", 0.6636, 0.1645, 0.5881], ["N", 0.8353, 0.5004, 0.5879], ["N", 0.0, 0.8317, 0.5866], ["N", 0.9964, 0.3303, 0.5881], ["Ga", 0.1672, 0.6674, 0.5457], ["Ga", 0.3335, 0.9994, 0.5467], ["Ga", 0.1682, 0.1666, 0.5453], ["Ga", 0.3342, 0.5005, 0.545], ["Ga", 0.499, 0.8334, 0.5454], ["Ga", 0.5, 0.3325, 0.5455], ["Ga", 0.6665, 0.6656, 0.5446], ["Ga", 0.8339, 0.0001, 0.5448], ["Ga", 0.6655, 0.1662, 0.5461], ["Ga", 0.8334, 0.4995, 0.5458], ["Ga", 0.0005, 0.8328, 0.5452], ["Ga", 0.999, 0.3331, 0.5457], ["N", 0.0, 0.5, 0.5317], ["N", 0.1667, 0.8333, 0.5317], ["N", 0.0, 0.0, 0.5317], ["N", 0.1667, 0.3333, 0.5317], ["N", 0.3333, 0.6667, 0.5317], ["N", 0.3333, 0.1667, 0.5317], ["N", 0.5, 0.5, 0.5317], ["N", 0.6667, 0.8333, 0.5317], ["N", 0.5, 0.0, 0.5317], ["N", 0.6667, 0.3333, 0.5317], ["N", 0.8333, 0.6667, 0.5317], ["N", 0.8333, 0.1667, 0.5317], ["Ga", 0.0, 0.5, 0.4898], ["Ga", 0.1667, 0.8333, 0.4898], ["Ga", 0.0, 0.0, 0.4898], ["Ga", 0.1667, 0.3333, 0.4898], ["Ga", 0.3333, 0.6667, 0.4898], ["Ga", 0.3333, 0.1667, 0.4898], ["Ga", 0.5, 0.5, 0.4898], ["Ga", 0.6667, 0.8333, 0.4898], ["Ga", 0.5, 0.0, 0.4898], ["Ga", 0.6667, 0.3333, 0.4898], ["Ga", 0.8333, 0.6667, 0.4898], ["Ga", 0.8333, 0.1667, 0.4898], ["N", 0.1667, 0.6667, 0.4761], ["N", 0.3333, 1.0, 0.4761], ["N", 0.1667, 0.1667, 0.4761], ["N", 0.3333, 0.5, 0.4761], ["N", 0.5, 0.8333, 0.4761], ["N", 0.5, 0.3333, 0.4761], ["N", 0.6667, 0.6667, 0.4761], ["N", 0.8333, 1.0, 0.4761], ["N", 0.6667, 0.1667, 0.4761], ["N", 0.8333, 0.5, 0.4761], ["N", 0.0, 0.8333, 0.4761], ["N", 1.0, 0.3333, 0.4761], ["Ga", 0.1667, 0.6667, 0.4342], ["Ga", 0.3333, 1.0, 0.4342], ["Ga", 0.1667, 0.1667, 0.4342], ["Ga", 0.3333, 0.5, 0.4342], ["Ga", 0.5, 0.8333, 0.4342], ["Ga", 0.5, 0.3333, 0.4342], ["Ga", 0.6667, 0.6667, 0.4342], ["Ga", 0.8333, 1.0, 0.4342], ["Ga", 0.6667, 0.1667, 0.4342], ["Ga", 0.8333, 0.5, 0.4342], ["Ga", 0.0, 0.8333, 0.4342], ["Ga", 1.0, 0.3333, 0.4342], ["N", 0.0, 0.5, 0.4205], ["N", 0.1667, 0.8333, 0.4205], ["N", 0.0, 0.0, 0.4205], ["N", 0.1667, 0.3333, 0.4205], ["N", 0.3333, 0.6667, 0.4205], ["N", 0.3333, 0.1667, 0.4205], ["N", 0.5, 0.5, 0.4205], ["N", 0.6667, 0.8333, 0.4205], ["N", 0.5, 0.0, 0.4205], ["N", 0.6667, 0.3333, 0.4205], ["N", 0.8333, 0.6667, 0.4205], ["N", 0.8333, 0.1667, 0.4205], ["Ga", 0.0, 0.5, 0.3785], ["Ga", 0.1667, 0.8333, 0.3785], ["Ga", 0.0, 0.0, 0.3785], ["Ga", 0.1667, 0.3333, 0.3785], ["Ga", 0.3333, 0.6667, 0.3785], ["Ga", 0.3333, 0.1667, 0.3785], ["Ga", 0.5, 0.5, 0.3785], ["Ga", 0.6667, 0.8333, 0.3785], ["Ga", 0.5, 0.0, 0.3785], ["Ga", 0.6667, 0.3333, 0.3785], ["Ga", 0.8333, 0.6667, 0.3785], ["Ga", 0.8333, 0.1667, 0.3785], ["N", 0.1667, 0.6667, 0.3648], ["N", 0.3333, 1.0, 0.3648], ["N", 0.1667, 0.1667, 0.3648], ["N", 0.3333, 0.5, 0.3648], ["N", 0.5, 0.8333, 0.3648], ["N", 0.5, 0.3333, 0.3648], ["N", 0.6667, 0.6667, 0.3648], ["N", 0.8333, 1.0, 0.3648], ["N", 0.6667, 0.1667, 0.3648], ["N", 0.8333, 0.5, 0.3648], ["N", 0.0, 0.8333, 0.3648], ["N", 1.0, 0.3333, 0.3648], ["H", 0.3333, 1.0, 0.343], ["H", 0.1667, 0.1667, 0.343], ["H", 0.3333, 0.5, 0.343], ["H", 0.5, 0.8333, 0.343], ["H", 0.6667, 0.6667, 0.343], ["H", 0.6667, 0.1667, 0.343], ["H", 0.8333, 0.5, 0.343], ["H", 0.0, 0.8333, 0.343], ["H", 1.0, 0.3333, 0.343], ["Ga", 0.9975, 0.5003, 0.0001], ["Ga", 0.1654, 0.8437, 0.9996], ["Ga", 0.9984, 0.0072, 0.0011], ["Ga", 0.1669, 0.3366, 0.0005], ["Ga", 0.3361, 0.6683, 0.9998], ["Ga", 0.3403, 0.1735, 0.0002], ["Ga", 0.5033, 0.5073, 0.0003], ["Ga", 0.6662, 0.8388, 0.9991], ["Ga", 0.494, 0.9986, 0.9985], ["Ga", 0.6674, 0.3409, 0.0011], ["Ga", 0.8371, 0.677, 0.9991], ["Ga", 0.8325, 0.1718, 0.0028], ["N", 0.1666, 0.6721, 0.0113], ["N", 0.3332, 0.0032, 0.014], ["N", 0.1696, 0.1701, 0.0132], ["N", 0.3349, 0.503, 0.0142], ["N", 0.4999, 0.8356, 0.0135], ["N", 0.5037, 0.3417, 0.0148], ["N", 0.6707, 0.6768, 0.0137], ["N", 0.8308, 0.0038, 0.0143], ["N", 0.6609, 0.1683, 0.013], ["N", 0.8364, 0.5083, 0.014], ["N", 0.9996, 0.8408, 0.0143], ["N", 0.9995, 0.3368, 0.015], ["Ga", 0.1669, 0.6677, 0.0547], ["Ga", 0.3336, 0.0003, 0.0554], ["Ga", 0.1675, 0.1671, 0.0553], ["Ga", 0.3341, 0.5005, 0.0556], ["Ga", 0.5004, 0.8337, 0.0552], ["Ga", 0.5005, 0.3346, 0.0559], ["Ga", 0.6676, 0.6683, 0.0553], ["Ga", 0.8326, 0.9995, 0.0559], ["Ga", 0.6648, 0.1664, 0.0554], ["Ga", 0.834, 0.5015, 0.0555], ["Ga", 0.9997, 0.8338, 0.0557], ["Ga", 0.0005, 0.3341, 0.0562], ["N", 0.0, 0.5, 0.0694], ["N", 0.1667, 0.8333, 0.0694], ["N", 0.0, 0.0, 0.0694], ["N", 0.1667, 0.3333, 0.0694], ["N", 0.3333, 0.6667, 0.0694], ["N", 0.3333, 0.1667, 0.0694], ["N", 0.5, 0.5, 0.0694], ["N", 0.6667, 0.8333, 0.0694], ["N", 0.5, 0.0, 0.0694], ["N", 0.6667, 0.3333, 0.0694], ["N", 0.8333, 0.6667, 0.0694], ["N", 0.8333, 0.1667, 0.0694], ["Ga", 0.0, 0.5, 0.1113], ["Ga", 0.1667, 0.8333, 0.1113], ["Ga", 0.0, 0.0, 0.1113], ["Ga", 0.1667, 0.3333, 0.1113], ["Ga", 0.3333, 0.6667, 0.1113], ["Ga", 0.3333, 0.1667, 0.1113], ["Ga", 0.5, 0.5, 0.1113], ["Ga", 0.6667, 0.8333, 0.1113], ["Ga", 0.5, 0.0, 0.1113], ["Ga", 0.6667, 0.3333, 0.1113], ["Ga", 0.8333, 0.6667, 0.1113], ["Ga", 0.8333, 0.1667, 0.1113], ["N", 0.1667, 0.6667, 0.125], ["N", 0.3333, 1.0, 0.125], ["N", 0.1667, 0.1667, 0.125], ["N", 0.3333, 0.5, 0.125], ["N", 0.5, 0.8333, 0.125], ["N", 0.5, 0.3333, 0.125], ["N", 0.6667, 0.6667, 0.125], ["N", 0.8333, 1.0, 0.125], ["N", 0.6667, 0.1667, 0.125], ["N", 0.8333, 0.5, 0.125], ["N", 0.0, 0.8333, 0.125], ["N", 1.0, 0.3333, 0.125], ["Ga", 0.1667, 0.6667, 0.1669], ["Ga", 0.3333, 1.0, 0.1669], ["Ga", 0.1667, 0.1667, 0.1669], ["Ga", 0.3333, 0.5, 0.1669], ["Ga", 0.5, 0.8333, 0.1669], ["Ga", 0.5, 0.3333, 0.1669], ["Ga", 0.6667, 0.6667, 0.1669], ["Ga", 0.8333, 1.0, 0.1669], ["Ga", 0.6667, 0.1667, 0.1669], ["Ga", 0.8333, 0.5, 0.1669], ["Ga", 0.0, 0.8333, 0.1669], ["Ga", 1.0, 0.3333, 0.1669], ["N", 0.0, 0.5, 0.1806], ["N", 0.1667, 0.8333, 0.1806], ["N", 0.0, 0.0, 0.1806], ["N", 0.1667, 0.3333, 0.1806], ["N", 0.3333, 0.6667, 0.1806], ["N", 0.3333, 0.1667, 0.1806], ["N", 0.5, 0.5, 0.1806], ["N", 0.6667, 0.8333, 0.1806], ["N", 0.5, 0.0, 0.1806], ["N", 0.6667, 0.3333, 0.1806], ["N", 0.8333, 0.6667, 0.1806], ["N", 0.8333, 0.1667, 0.1806], ["Ga", 0.0, 0.5, 0.2226], ["Ga", 0.1667, 0.8333, 0.2226], ["Ga", 0.0, 0.0, 0.2226], ["Ga", 0.1667, 0.3333, 0.2226], ["Ga", 0.3333, 0.6667, 0.2226], ["Ga", 0.3333, 0.1667, 0.2226], ["Ga", 0.5, 0.5, 0.2226], ["Ga", 0.6667, 0.8333, 0.2226], ["Ga", 0.5, 0.0, 0.2226], ["Ga", 0.6667, 0.3333, 0.2226], ["Ga", 0.8333, 0.6667, 0.2226], ["Ga", 0.8333, 0.1667, 0.2226], ["N", 0.1667, 0.6667, 0.2363], ["N", 0.3333, 1.0, 0.2363], ["N", 0.1667, 0.1667, 0.2363], ["N", 0.3333, 0.5, 0.2363], ["N", 0.5, 0.8333, 0.2363], ["N", 0.5, 0.3333, 0.2363], ["N", 0.6667, 0.6667, 0.2363], ["N", 0.8333, 1.0, 0.2363], ["N", 0.6667, 0.1667, 0.2363], ["N", 0.8333, 0.5, 0.2363], ["N", 0.0, 0.8333, 0.2363], ["N", 1.0, 0.3333, 0.2363], ["H", 0.3333, 1.0, 0.2581], ["H", 0.1667, 0.1667, 0.2581], ["H", 0.3333, 0.5, 0.2581], ["H", 0.5, 0.8333, 0.2581], ["H", 0.6667, 0.6667, 0.2581], ["H", 0.6667, 0.1667, 0.2581], ["H", 0.8333, 0.5, 0.2581], ["H", 0.0, 0.8333, 0.2581], ["H", 1.0, 0.3333, 0.2581], ["O", 0.9889, 0.3303, 0.6767], ["O", 0.5693, 0.9508, 0.8531], ["O", 0.5573, 0.5053, 0.6932], ["O", 0.0358, 0.5303, 0.6401], ["O", 0.7125, 0.38, 0.9618], ["O", 0.2586, 0.4315, 0.9076], ["Ta", 0.6518, 0.658, 0.6617], ["Hf", 0.4329, 0.1958, 0.9235], ["O", 0.473, 0.1745, 0.877], ["Ta", 0.6798, 0.4452, 0.7719], ["O", 0.2925, 0.3658, 0.8008], ["O", 0.9878, 0.4667, 0.96], ["Hf", 0.4265, 0.4943, 0.8872], ["O", 0.6804, 0.048, 0.7037], ["O", 0.8963, 0.9503, 0.9117], ["O", 0.8481, 0.9846, 0.6834], ["O", 0.8077, 0.4579, 0.9102], ["Hf", 0.69, 0.5342, 0.9396], ["O", 0.0119, 0.3733, 0.8513], ["Ta", 0.4363, 0.8074, 0.8252], ["O", 0.3612, 0.1851, 0.6411], ["O", 0.7409, 0.2849, 0.8615], ["O", 0.5231, 0.4972, 0.6399], ["Hf", 0.4083, 0.0929, 0.7826], ["O", 0.4875, 0.1854, 0.8213], ["Ta", 0.8835, 0.7081, 0.8786], ["O", 0.4073, 0.9424, 0.9011], ["O", 0.6652, 0.8748, 0.9581], ["O", 0.6556, 0.8039, 0.6373], ["O", 0.0068, 0.4266, 0.9083], ["Hf", 0.6127, 0.1036, 0.8848], ["O", 0.742, 0.6621, 0.9037], ["O", 0.3367, 0.2526, 0.6981], ["O", 0.2468, 0.6989, 0.9148], ["O", 0.2155, 0.0877, 0.9174], ["O", 0.8251, 0.174, 0.9627], ["O", 0.7484, 0.6228, 0.7521], ["O", 0.4123, 0.9236, 0.8005], ["O", 0.458, 0.3812, 0.852], ["O", 0.2571, 0.0671, 0.7531], ["Ta", 0.9192, 0.4444, 0.875], ["Hf", 0.1637, 0.1839, 0.7813], ["O", 0.5796, 0.2292, 0.697], ["O", 0.3963, 0.1946, 0.9633], ["O", 0.8408, 0.0619, 0.8593], ["O", 0.5456, 0.5315, 0.9626], ["O", 0.508, 0.3938, 0.9125], ["Hf", 0.3156, 0.1477, 0.8484], ["O", 0.8211, 0.6939, 0.6394], ["O", 0.2374, 0.0889, 0.807], ["O", 0.7961, 0.5347, 0.858], ["O", 0.7541, 0.3784, 0.7432], ["O", 0.8525, 0.1989, 0.7396], ["Hf", 0.512, 0.3113, 0.6659], ["Ta", 0.2269, 0.8085, 0.8836], ["O", 0.496, 0.5963, 0.7405], ["Ta", 0.0055, 0.1999, 0.8446], ["Ta", 0.6767, 0.6962, 0.7248], ["O", 0.1605, 0.3521, 0.9625], ["Hf", 0.647, 0.9496, 0.6653], ["O", 0.8075, 0.1087, 0.6396], ["O", 0.526, 0.6987, 0.8939], ["O", 0.5404, 0.0862, 0.7528], ["O", 0.0161, 0.0099, 0.6393], ["O", 0.2424, 0.3005, 0.7448], ["O", 0.3457, 0.5272, 0.8508], ["Hf", 0.9875, 0.1659, 0.6613], ["O", 0.5146, 0.971, 0.6419], ["O", 0.5997, 0.5096, 0.8074], ["O", 0.346, 0.6549, 0.9599], ["O", 0.757, 0.4029, 0.8029], ["O", 0.644, 0.9473, 0.9078], ["O", 0.2921, 0.7501, 0.8519], ["O", 0.1243, 0.8217, 0.6409], ["O", 0.4996, 0.2993, 0.7678], ["O", 0.5832, 0.7489, 0.8334], ["Hf", 0.9959, 0.849, 0.6628], ["O", 0.6657, 0.3468, 0.6408], ["O", 0.1439, 0.8944, 0.9622], ["O", 0.8463, 0.8184, 0.8559], ["O", 0.8057, 0.7188, 0.6916], ["O", 0.0046, 0.1679, 0.8057], ["Ta", 0.1874, 0.11, 0.7196], ["O", 0.3872, 0.6551, 0.799], ["Ta", 0.0605, 0.9449, 0.9343], ["Ta", 0.6711, 0.1942, 0.7263], ["O", 0.1581, 0.1896, 0.8578], ["O", 0.4571, 0.9505, 0.9604], ["O", 0.2204, 0.9512, 0.8625], ["O", 0.0468, 0.8087, 0.9049], ["O", 0.5888, 0.7538, 0.6881], ["Ta", 0.8287, 0.3295, 0.9364], ["O", 0.2583, 0.5135, 0.6951], ["O", 0.6183, 0.1927, 0.9237], ["O", 0.0373, 0.6429, 0.8698], ["O", 0.9705, 0.0201, 0.9609], ["O", 0.1573, 0.3301, 0.6389], ["Ta", 0.8086, 0.0233, 0.9354], ["O", 0.8496, 0.6946, 0.9596], ["O", 0.7479, 0.8772, 0.7385], ["O", 0.3175, 0.6221, 0.6392], ["O", 0.8311, 0.1832, 0.911], ["Hf", 0.3614, 0.4418, 0.7157], ["Ta", 0.1567, 0.4857, 0.6596], ["Hf", 0.6833, 0.8532, 0.869], ["O", 0.1112, 0.9473, 0.698], ["Hf", 0.4534, 0.8238, 0.9322], ["O", 0.0172, 0.0569, 0.7488], ["Ta", 0.8756, 0.0603, 0.7234], ["Hf", 0.6314, 0.3722, 0.8374], ["O", 0.0626, 0.1717, 0.7023], ["Ta", 0.4332, 0.5262, 0.8172], ["Hf", 0.1793, 0.4968, 0.9368]]}, "structure_after_r2scan": {"lattice_angstrom": [[9.567, 5.524, 0.0], [-9.567, 5.524, 0.0], [0.0, 0.0, 46.678]], "sites_fractional": [["Ga", 0.0015, 0.5022, 0.6017], ["Ga", 0.164, 0.8288, 0.6026], ["Ga", 0.0022, 0.9977, 0.5991], ["Ga", 0.1677, 0.3309, 0.5986], ["Ga", 0.333, 0.6628, 0.6013], ["Ga", 0.3361, 0.1644, 0.6026], ["Ga", 0.4993, 0.4934, 0.5995], ["Ga", 0.6648, 0.8271, 0.5975], ["Ga", 0.498, 0.9939, 0.6036], ["Ga", 0.6667, 0.3319, 0.6024], ["Ga", 0.8321, 0.6655, 0.5995], ["Ga", 0.8259, 0.158, 0.6008], ["N", 0.1682, 0.6666, 0.5873], ["N", 0.3324, 0.9953, 0.589], ["N", 0.1695, 0.1649, 0.5871], ["N", 0.3344, 0.4965, 0.5867], ["N", 0.498, 0.8293, 0.587], ["N", 0.5005, 0.3292, 0.5867], ["N", 0.6644, 0.6604, 0.5858], ["N", 0.8336, 0.9959, 0.5865], ["N", 0.6631, 0.1629, 0.5882], ["N", 0.8342, 0.499, 0.588], ["N", 0.9996, 0.8307, 0.5866], ["N", 0.9957, 0.3289, 0.5882], ["Ga", 0.1671, 0.6673, 0.5458], ["Ga", 0.3334, 0.9992, 0.5467], ["Ga", 0.1681, 0.1666, 0.5453], ["Ga", 0.3341, 0.5003, 0.5451], ["Ga", 0.4987, 0.8332, 0.5455], ["Ga", 0.5, 0.3324, 0.5455], ["Ga", 0.6664, 0.6654, 0.5446], ["Ga", 0.8338, 0.0, 0.5449], ["Ga", 0.6654, 0.166, 0.5462], ["Ga", 0.8333, 0.4994, 0.5459], ["Ga", 0.0005, 0.8328, 0.5452], ["Ga", 0.9988, 0.333, 0.5458], ["N", 0.0, 0.5, 0.5317], ["N", 0.1667, 0.8333, 0.5317], ["N", 0.0, 0.0, 0.5317], ["N", 0.1667, 0.3333, 0.5317], ["N", 0.3333, 0.6667, 0.5317], ["N", 0.3333, 0.1667, 0.5317], ["N", 0.5, 0.5, 0.5317], ["N", 0.6667, 0.8333, 0.5317], ["N", 0.5, 0.0, 0.5317], ["N", 0.6667, 0.3333, 0.5317], ["N", 0.8333, 0.6667, 0.5317], ["N", 0.8333, 0.1667, 0.5317], ["Ga", 0.0, 0.5, 0.4898], ["Ga", 0.1667, 0.8333, 0.4898], ["Ga", 0.0, 0.0, 0.4898], ["Ga", 0.1667, 0.3333, 0.4898], ["Ga", 0.3333, 0.6667, 0.4898], ["Ga", 0.3333, 0.1667, 0.4898], ["Ga", 0.5, 0.5, 0.4898], ["Ga", 0.6667, 0.8333, 0.4898], ["Ga", 0.5, 0.0, 0.4898], ["Ga", 0.6667, 0.3333, 0.4898], ["Ga", 0.8333, 0.6667, 0.4898], ["Ga", 0.8333, 0.1667, 0.4898], ["N", 0.1667, 0.6667, 0.4761], ["N", 0.3333, 1.0, 0.4761], ["N", 0.1667, 0.1667, 0.4761], ["N", 0.3333, 0.5, 0.4761], ["N", 0.5, 0.8333, 0.4761], ["N", 0.5, 0.3333, 0.4761], ["N", 0.6667, 0.6667, 0.4761], ["N", 0.8333, 1.0, 0.4761], ["N", 0.6667, 0.1667, 0.4761], ["N", 0.8333, 0.5, 0.4761], ["N", 0.0, 0.8333, 0.4761], ["N", 1.0, 0.3333, 0.4761], ["Ga", 0.1667, 0.6667, 0.4342], ["Ga", 0.3333, 1.0, 0.4342], ["Ga", 0.1667, 0.1667, 0.4342], ["Ga", 0.3333, 0.5, 0.4342], ["Ga", 0.5, 0.8333, 0.4342], ["Ga", 0.5, 0.3333, 0.4342], ["Ga", 0.6667, 0.6667, 0.4342], ["Ga", 0.8333, 1.0, 0.4342], ["Ga", 0.6667, 0.1667, 0.4342], ["Ga", 0.8333, 0.5, 0.4342], ["Ga", 0.0, 0.8333, 0.4342], ["Ga", 1.0, 0.3333, 0.4342], ["N", 0.0, 0.5, 0.4205], ["N", 0.1667, 0.8333, 0.4205], ["N", 0.0, 0.0, 0.4205], ["N", 0.1667, 0.3333, 0.4205], ["N", 0.3333, 0.6667, 0.4205], ["N", 0.3333, 0.1667, 0.4205], ["N", 0.5, 0.5, 0.4205], ["N", 0.6667, 0.8333, 0.4205], ["N", 0.5, 0.0, 0.4205], ["N", 0.6667, 0.3333, 0.4205], ["N", 0.8333, 0.6667, 0.4205], ["N", 0.8333, 0.1667, 0.4205], ["Ga", 0.0, 0.5, 0.3785], ["Ga", 0.1667, 0.8333, 0.3785], ["Ga", 0.0, 0.0, 0.3785], ["Ga", 0.1667, 0.3333, 0.3785], ["Ga", 0.3333, 0.6667, 0.3785], ["Ga", 0.3333, 0.1667, 0.3785], ["Ga", 0.5, 0.5, 0.3785], ["Ga", 0.6667, 0.8333, 0.3785], ["Ga", 0.5, 0.0, 0.3785], ["Ga", 0.6667, 0.3333, 0.3785], ["Ga", 0.8333, 0.6667, 0.3785], ["Ga", 0.8333, 0.1667, 0.3785], ["N", 0.1667, 0.6667, 0.3648], ["N", 0.3333, 1.0, 0.3648], ["N", 0.1667, 0.1667, 0.3648], ["N", 0.3333, 0.5, 0.3648], ["N", 0.5, 0.8333, 0.3648], ["N", 0.5, 0.3333, 0.3648], ["N", 0.6667, 0.6667, 0.3648], ["N", 0.8333, 1.0, 0.3648], ["N", 0.6667, 0.1667, 0.3648], ["N", 0.8333, 0.5, 0.3648], ["N", 0.0, 0.8333, 0.3648], ["N", 1.0, 0.3333, 0.3648], ["H", 0.3333, 1.0, 0.343], ["H", 0.1667, 0.1667, 0.343], ["H", 0.3333, 0.5, 0.343], ["H", 0.5, 0.8333, 0.343], ["H", 0.6667, 0.6667, 0.343], ["H", 0.6667, 0.1667, 0.343], ["H", 0.8333, 0.5, 0.343], ["H", 0.0, 0.8333, 0.343], ["H", 1.0, 0.3333, 0.343], ["Ga", 0.9973, 0.4989, 0.0], ["Ga", 0.166, 0.841, 0.0001], ["Ga", 0.9993, 0.0063, 0.0013], ["Ga", 0.1671, 0.3349, 0.0011], ["Ga", 0.3362, 0.6665, 0.0002], ["Ga", 0.3403, 0.1717, 0.0007], ["Ga", 0.5037, 0.506, 0.0005], ["Ga", 0.6668, 0.838, 0.0001], ["Ga", 0.4937, 0.9961, 0.9979], ["Ga", 0.667, 0.3398, 0.0007], ["Ga", 0.8371, 0.6764, 0.9983], ["Ga", 0.8331, 0.1717, 0.0029], ["N", 0.1666, 0.67, 0.0115], ["N", 0.3338, 0.0012, 0.0141], ["N", 0.17, 0.1686, 0.0135], ["N", 0.3354, 0.5014, 0.0144], ["N", 0.4999, 0.8341, 0.0138], ["N", 0.5041, 0.3406, 0.0148], ["N", 0.6717, 0.6756, 0.0137], ["N", 0.8323, 0.0041, 0.0145], ["N", 0.661, 0.1675, 0.0127], ["N", 0.8362, 0.5079, 0.0135], ["N", 0.9993, 0.8392, 0.0141], ["N", 0.9999, 0.3363, 0.0152], ["Ga", 0.1667, 0.6672, 0.0548], ["Ga", 0.3338, 0.0001, 0.0555], ["Ga", 0.1675, 0.1669, 0.0555], ["Ga", 0.3342, 0.5003, 0.0557], ["Ga", 0.5002, 0.8336, 0.0554], ["Ga", 0.5007, 0.3346, 0.0559], ["Ga", 0.6679, 0.6681, 0.0553], ["Ga", 0.8329, 0.9998, 0.0561], ["Ga", 0.6644, 0.1663, 0.0552], ["Ga", 0.8339, 0.5017, 0.0553], ["Ga", 0.9993, 0.8334, 0.0556], ["Ga", 0.0004, 0.3341, 0.0563], ["N", 0.0, 0.5, 0.0694], ["N", 0.1667, 0.8333, 0.0694], ["N", 0.0, 0.0, 0.0694], ["N", 0.1667, 0.3333, 0.0694], ["N", 0.3333, 0.6667, 0.0694], ["N", 0.3333, 0.1667, 0.0694], ["N", 0.5, 0.5, 0.0694], ["N", 0.6667, 0.8333, 0.0694], ["N", 0.5, 0.0, 0.0694], ["N", 0.6667, 0.3333, 0.0694], ["N", 0.8333, 0.6667, 0.0694], ["N", 0.8333, 0.1667, 0.0694], ["Ga", 0.0, 0.5, 0.1113], ["Ga", 0.1667, 0.8333, 0.1113], ["Ga", 0.0, 0.0, 0.1113], ["Ga", 0.1667, 0.3333, 0.1113], ["Ga", 0.3333, 0.6667, 0.1113], ["Ga", 0.3333, 0.1667, 0.1113], ["Ga", 0.5, 0.5, 0.1113], ["Ga", 0.6667, 0.8333, 0.1113], ["Ga", 0.5, 0.0, 0.1113], ["Ga", 0.6667, 0.3333, 0.1113], ["Ga", 0.8333, 0.6667, 0.1113], ["Ga", 0.8333, 0.1667, 0.1113], ["N", 0.1667, 0.6667, 0.125], ["N", 0.3333, 1.0, 0.125], ["N", 0.1667, 0.1667, 0.125], ["N", 0.3333, 0.5, 0.125], ["N", 0.5, 0.8333, 0.125], ["N", 0.5, 0.3333, 0.125], ["N", 0.6667, 0.6667, 0.125], ["N", 0.8333, 1.0, 0.125], ["N", 0.6667, 0.1667, 0.125], ["N", 0.8333, 0.5, 0.125], ["N", 0.0, 0.8333, 0.125], ["N", 1.0, 0.3333, 0.125], ["Ga", 0.1667, 0.6667, 0.1669], ["Ga", 0.3333, 1.0, 0.1669], ["Ga", 0.1667, 0.1667, 0.1669], ["Ga", 0.3333, 0.5, 0.1669], ["Ga", 0.5, 0.8333, 0.1669], ["Ga", 0.5, 0.3333, 0.1669], ["Ga", 0.6667, 0.6667, 0.1669], ["Ga", 0.8333, 1.0, 0.1669], ["Ga", 0.6667, 0.1667, 0.1669], ["Ga", 0.8333, 0.5, 0.1669], ["Ga", 0.0, 0.8333, 0.1669], ["Ga", 1.0, 0.3333, 0.1669], ["N", 0.0, 0.5, 0.1806], ["N", 0.1667, 0.8333, 0.1806], ["N", 0.0, 0.0, 0.1806], ["N", 0.1667, 0.3333, 0.1806], ["N", 0.3333, 0.6667, 0.1806], ["N", 0.3333, 0.1667, 0.1806], ["N", 0.5, 0.5, 0.1806], ["N", 0.6667, 0.8333, 0.1806], ["N", 0.5, 0.0, 0.1806], ["N", 0.6667, 0.3333, 0.1806], ["N", 0.8333, 0.6667, 0.1806], ["N", 0.8333, 0.1667, 0.1806], ["Ga", 0.0, 0.5, 0.2226], ["Ga", 0.1667, 0.8333, 0.2226], ["Ga", 0.0, 0.0, 0.2226], ["Ga", 0.1667, 0.3333, 0.2226], ["Ga", 0.3333, 0.6667, 0.2226], ["Ga", 0.3333, 0.1667, 0.2226], ["Ga", 0.5, 0.5, 0.2226], ["Ga", 0.6667, 0.8333, 0.2226], ["Ga", 0.5, 0.0, 0.2226], ["Ga", 0.6667, 0.3333, 0.2226], ["Ga", 0.8333, 0.6667, 0.2226], ["Ga", 0.8333, 0.1667, 0.2226], ["N", 0.1667, 0.6667, 0.2363], ["N", 0.3333, 1.0, 0.2363], ["N", 0.1667, 0.1667, 0.2363], ["N", 0.3333, 0.5, 0.2363], ["N", 0.5, 0.8333, 0.2363], ["N", 0.5, 0.3333, 0.2363], ["N", 0.6667, 0.6667, 0.2363], ["N", 0.8333, 1.0, 0.2363], ["N", 0.6667, 0.1667, 0.2363], ["N", 0.8333, 0.5, 0.2363], ["N", 0.0, 0.8333, 0.2363], ["N", 1.0, 0.3333, 0.2363], ["H", 0.3333, 1.0, 0.2581], ["H", 0.1667, 0.1667, 0.2581], ["H", 0.3333, 0.5, 0.2581], ["H", 0.5, 0.8333, 0.2581], ["H", 0.6667, 0.6667, 0.2581], ["H", 0.6667, 0.1667, 0.2581], ["H", 0.8333, 0.5, 0.2581], ["H", 0.0, 0.8333, 0.2581], ["H", 1.0, 0.3333, 0.2581], ["O", 0.9861, 0.3244, 0.6773], ["O", 0.5864, 0.94, 0.8556], ["O", 0.5551, 0.4989, 0.6934], ["O", 0.0289, 0.524, 0.6406], ["O", 0.7113, 0.3812, 0.9612], ["O", 0.2556, 0.4183, 0.9087], ["Ta", 0.651, 0.6531, 0.6616], ["Hf", 0.4289, 0.1876, 0.9241], ["O", 0.4685, 0.1594, 0.8786], ["Ta", 0.6819, 0.4329, 0.7716], ["O", 0.2994, 0.3536, 0.8015], ["O", 0.9851, 0.4619, 0.9601], ["Hf", 0.4246, 0.49, 0.8883], ["O", 0.6766, 0.0359, 0.7036], ["O", 0.8856, 0.9326, 0.9125], ["O", 0.847, 0.9785, 0.6834], ["O", 0.8119, 0.4603, 0.9095], ["Hf", 0.6877, 0.5325, 0.9384], ["O", 0.0111, 0.3548, 0.8515], ["Ta", 0.4564, 0.8026, 0.828], ["O", 0.358, 0.1822, 0.6411], ["O", 0.7385, 0.2732, 0.8625], ["O", 0.5209, 0.4931, 0.6399], ["Hf", 0.4108, 0.0795, 0.7838], ["O", 0.4915, 0.1744, 0.8225], ["Ta", 0.8852, 0.6896, 0.8786], ["O", 0.4099, 0.9272, 0.9009], ["O", 0.6694, 0.8717, 0.9597], ["O", 0.6527, 0.7988, 0.6372], ["O", 0.003, 0.4137, 0.9085], ["Hf", 0.6143, 0.0931, 0.8862], ["O", 0.7258, 0.6517, 0.8996], ["O", 0.3338, 0.2473, 0.6982], ["O", 0.2413, 0.6872, 0.9158], ["O", 0.2102, 0.0711, 0.9181], ["O", 0.8262, 0.1733, 0.9628], ["O", 0.7454, 0.61, 0.7515], ["O", 0.4305, 0.9185, 0.8034], ["O", 0.4708, 0.3804, 0.8527], ["O", 0.2589, 0.0618, 0.7539], ["Ta", 0.9224, 0.4305, 0.874], ["Hf", 0.1693, 0.172, 0.7817], ["O", 0.5715, 0.215, 0.6967], ["O", 0.3948, 0.1883, 0.9639], ["O", 0.852, 0.0431, 0.8612], ["O", 0.5479, 0.528, 0.9628], ["O", 0.5038, 0.3851, 0.9134], ["Hf", 0.3186, 0.134, 0.8493], ["O", 0.821, 0.693, 0.6391], ["O", 0.2418, 0.0753, 0.8078], ["O", 0.8097, 0.5241, 0.8555], ["O", 0.7503, 0.3651, 0.7422], ["O", 0.8455, 0.1851, 0.7401], ["Hf", 0.5089, 0.3045, 0.6661], ["Ta", 0.2294, 0.7955, 0.8836], ["O", 0.4924, 0.5889, 0.7402], ["Ta", 0.0118, 0.183, 0.8457], ["Ta", 0.6735, 0.6852, 0.7248], ["O", 0.155, 0.3412, 0.963], ["Hf", 0.6441, 0.9436, 0.6648], ["O", 0.8065, 0.1043, 0.6399], ["O", 0.5107, 0.6898, 0.8999], ["O", 0.5325, 0.0692, 0.7521], ["O", 0.0155, 0.0072, 0.6393], ["O", 0.2427, 0.2934, 0.7453], ["O", 0.3348, 0.5044, 0.8519], ["Hf", 0.9861, 0.161, 0.6618], ["O", 0.5126, 0.967, 0.6418], ["O", 0.6046, 0.498, 0.8071], ["O", 0.3422, 0.6438, 0.9606], ["O", 0.7615, 0.3903, 0.802], ["O", 0.6471, 0.9398, 0.9097], ["O", 0.3049, 0.7417, 0.8529], ["O", 0.1227, 0.8196, 0.6409], ["O", 0.5014, 0.285, 0.7694], ["O", 0.5876, 0.7206, 0.8416], ["Hf", 0.9949, 0.8461, 0.663], ["O", 0.6624, 0.3413, 0.641], ["O", 0.1415, 0.8811, 0.9624], ["O", 0.8672, 0.8124, 0.8568], ["O", 0.8034, 0.7104, 0.6915], ["O", 0.0105, 0.1487, 0.8071], ["Ta", 0.1868, 0.1027, 0.7201], ["O", 0.4163, 0.6539, 0.8013], ["Ta", 0.054, 0.9278, 0.9348], ["Ta", 0.6639, 0.1792, 0.7258], ["O", 0.1677, 0.1814, 0.8597], ["O", 0.4591, 0.942, 0.9603], ["O", 0.2208, 0.937, 0.8626], ["O", 0.0425, 0.7928, 0.9053], ["O", 0.5889, 0.7474, 0.6881], ["Ta", 0.8262, 0.3264, 0.9361], ["O", 0.2544, 0.5077, 0.6953], ["O", 0.6175, 0.1895, 0.9243], ["O", 0.0447, 0.6296, 0.8701], ["O", 0.9722, 0.0147, 0.9609], ["O", 0.1536, 0.3269, 0.6391], ["Ta", 0.8091, 0.0184, 0.9368], ["O", 0.8486, 0.6964, 0.9582], ["O", 0.7486, 0.8666, 0.7389], ["O", 0.3111, 0.6176, 0.6392], ["O", 0.8248, 0.1752, 0.9111], ["Hf", 0.3565, 0.4346, 0.7158], ["Ta", 0.1515, 0.4812, 0.6599], ["Hf", 0.6978, 0.8363, 0.8749], ["O", 0.1112, 0.9406, 0.6983], ["Hf", 0.4511, 0.8085, 0.9321], ["O", 0.0185, 0.0497, 0.7491], ["Ta", 0.8738, 0.0501, 0.7239], ["Hf", 0.6369, 0.3641, 0.8365], ["O", 0.0606, 0.1635, 0.7028], ["Ta", 0.4377, 0.5101, 0.8197], ["Hf", 0.176, 0.4863, 0.9374]]}, "definitions": "The barrier for holes is the channel's valence edge less the insulator's, and that for electrons is the insulator's conduction edge less the channel's. By our own rule, the glass's valence edge passes over one filled level for every 20 anions, which in oxides usually puts it 0.2 to 0.7 eV under the highest, and with nitrogen can put it further. Its conduction edge passes over up to as many empty levels that are spread over fewer than ten atoms.", "run_times": ["r²SCAN and HSE06 on the channel's crystal (4 atoms): 11 s on 16 vCPUs (Intel Xeon).", "melt, quench and vibrations of the glass with PET-MAD, 6 runs (104 atoms): 1,534 to 1,599 s each on 4 vCPUs (AMD EPYC).", "r²SCAN relaxation of the glass in the DFT code, 6 runs (104 atoms): 231 to 659 s each on 16 vCPUs (AMD EPYC, Intel Xeon).", "levels of the glass in the DFT code, once with HSE06 and twice with dielectric-dependent PBE0, 6 runs (104 atoms): 315 to 992 s each on 16 vCPUs (AMD EPYC, Intel Xeon).", "melt and quench of the insulator on the channel with PET-MAD, 10 runs (281 atoms): 698 to 1,864 s each on 16 vCPUs (AMD EPYC, Intel Xeon).", "r²SCAN relaxation of the stack in the DFT code, 10 runs (371 atoms): 415 to 706 s each on 16 vCPUs (AMD EPYC, Intel Xeon)."]}